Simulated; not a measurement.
{"formula": "In2SiTe6", "space_group": "C2/c", "property": "orbital make-up of the electronic states", "method": {"name": "r²SCAN+rVV10, with Löwdin's projections of the states", "program": "our DFT code", "known_error": "In our tests on 61 crystals, our DFT code and VASP agreed within 0.05 eV on a centre and 1 point on a share nine times in ten, but another choice of orbitals often changes a share by 10 to 60% of itself, and typically moves a centre by 0.1 eV, or by 0.3 for an early metal's d and 0.7 for a metal's p."}, "notes": ["Our DFT code projects the states on free atoms' orbitals, made orthogonal by Löwdin's method, and our own script averages over energy, so counts and shares are approximate.", "A shell's centre is the mean energy of the middle 80% of its filled states, over all its element's atoms, and its marks are the means around their 10% and 90% points. Its count includes its share of the bonds, so a formally empty shell has one too.", "Energies are from the valence-band top, and states are counted down to −17 eV. A shell may have gaps between its marks, so its centre is a mean and needn't be a level. Weight in a distant band can pull a mark far out, and the centre too.", "The shares of the highest filled and the lowest empty state are means over any states that are degenerate with them. Those within 0.3 eV can differ, since a flatter band nearby can outweigh that state.", "The rest of the states lies in shells that aren't named, such as most elements' outer s, or in no orbital, as between the atoms.", "These states are calculated without spin–orbit coupling, which would split In 5p and Te 5p.", "The remaining notes are on the crystal's structure and ground state.", "Without spin–orbit coupling, a narrow gap in r²SCAN+rVV10 of a compound of Sb, Te, Hg or Tl can be too wide as well as too narrow."], "structure": {"cell": {"a": 14.443, "b": 13.698, "c": 7.858, "beta": 119.9}, "sites": [["In", "8f", 0.2024, 0.1084, 0.4513], ["Si", "4e", 0, 0.356, 0.25], ["Te", "8f", 0.0827, 0.0578, 0.6365], ["Te", "8f", 0.1176, 0.4469, 0.5633], ["Te", "8f", 0.1325, 0.2655, 0.1828]], "relaxed_in": "r²SCAN+rVV10", "starting_structure": "a calculated one from the Alexandria database"}, "values": {"filled_shells": {"In 5s": {"electrons_per_atom": 1.2, "centre_eV": -5.73, "lower_mark_eV": -10.7, "upper_mark_eV": -2.6}, "In 5p": {"electrons_per_atom": 1.7, "centre_eV": null, "lower_mark_eV": null, "upper_mark_eV": -1.1}, "Si 3p": {"electrons_per_atom": 2.5, "centre_eV": null, "lower_mark_eV": null, "upper_mark_eV": -2.0}, "Te 5s": {"electrons_per_atom": 1.8, "centre_eV": -10.87, "lower_mark_eV": -12.5, "upper_mark_eV": -6.1}, "Te 5p": {"electrons_per_atom": 4.2, "centre_eV": -2.38, "lower_mark_eV": -5.3, "upper_mark_eV": -0.5}}, "shares_within_0.3_eV_of_the_valence_band_top_percent": {"Te 5p": 91, "In 5p": 4, "Te 5s": 1, "Si 3p": 1, "In 5s": 1, "the rest": 3}, "shares_within_0.3_eV_of_the_conduction_band_bottom_percent": {"Te 5p": 59, "In 5s": 21, "In 5p": 7, "Te 5s": 5, "Si 3p": 3, "the rest": 5}, "shares_of_the_highest_filled_state_percent": {"Te 5p": 95, "In 5p": 2, "Te 5s": 1, "the rest": 2}, "shares_of_the_lowest_empty_state_percent": {"Te 5p": 56, "In 5s": 29, "In 5p": 4, "Si 3p": 3, "Te 5s": 3, "the rest": 6}}, "ground_state": {"method": "r²SCAN+rVV10", "program": "our DFT code", "energy_above_hull_meV_per_atom": 121, "magnetic_order": "none"}, "notes_on_the_results": {"notes": ["Part of In 5p lies far down, among the s bands, which pull its lower mark down to −11.7 eV, and can pull its centre too, which comes out at −4.55 eV, so neither is given as a value.", "Part of Si 3p lies far down, among the s bands, which pull its lower mark down to −11.1 eV, and can pull its centre too, which comes out at −4.87 eV, so neither is given as a value."]}, "run_times": {"this_property": ["Our DFT code, r²SCAN+rVV10 single point with density of states (18 atoms, 80 k-points, 288-point k-mesh for the density of states): 78 s on 16 vCPUs (AMD EPYC)."]}}